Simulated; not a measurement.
{"formula": "Zr3GaP", "space_group": "Cmcm", "property": "electric field gradients and quadrupole couplings", "method": {"name": "r²SCAN", "program": "dft", "known_error": "In our tests on 74 crystals, 83 quadrupole couplings of various elements lay typically 10% from the measured ones, and within 25% four times in five, though small ones can be far off."}, "notes": ["The gradients are for atoms at rest. Vzz is the tensor's principal value of largest size. A coupling is the size of eQVzz/h, for the isotope's tabulated quadrupole moment Q (Stone, IAEA, INDC(NDS)-0833, 2021). A site's number counts its element's sites in the structure's order."], "caution": "Some of these results are doubtful; see the notes after them.", "values": {"sites": {"Zr1": {"Vzz_1e21_V_per_m2": -6.25, "asymmetry": 0.06, "isotope": "91Zr", "quadrupole_coupling_size_MHz": 26.6, "highest_NQR_line_MHz": 7.97}, "Zr2": {"Vzz_1e21_V_per_m2": 4.04, "asymmetry": 0.65, "isotope": "91Zr", "quadrupole_coupling_size_MHz": 17.2, "highest_NQR_line_MHz": 4.82}, "Ga": {"Vzz_1e21_V_per_m2": -1.43, "asymmetry": 0.17, "Vzz_axis": "along a", "isotope": "69Ga", "quadrupole_coupling_size_MHz": 5.92, "highest_NQR_line_MHz": 2.98}, "P": {"Vzz_1e21_V_per_m2": -1.51, "asymmetry": 0.93}}}, "structure": {"cell": {"a": 3.751, "b": 11.256, "c": 9.567}, "sites": [["Zr", "4c", 0, 0.0653, 0.25], ["Zr", "8f", 0, 0.3566, 0.0645], ["Ga", "4c", 0, 0.7502, 0.25], ["P", "4a", 0, 0, 0]], "relaxed_in": "r²SCAN", "starting_structure": "a calculated one from the Open Quantum Materials Database"}, "ground_state": {"method": "r²SCAN", "program": "dft", "energy_above_hull_meV_per_atom": 81, "magnetic_order": "none"}, "notes_on_the_results": {"notes": ["By Löwdin's projections, Ga's p orbital along the axis of Vzz holds 0.87 electrons, and the two across it 0.92 each on average. These counts move charge from anions to cations, so they compare only between sites with like neighbours, and to about 0.03 electron. In our tests an imbalance of under 0.2 electron followed the gradient poorly.", "At Zr1, Zr2 and P, a coarser mesh of k-points may change the gradient by up to a quarter, or by 0.04 × 10²¹ V/m² where it is small.", "Where the asymmetry is near 1, Vzz's sign and axis say little."]}, "run_times": {"this_property": ["r²SCAN single point with electric field gradients, 2 runs (10 atoms): 12 s (960 k-points) and 14 s (2,160 k-points) on 16 vCPUs (AMD EPYC).", "r²SCAN single point (10 atoms, 450 k-points): 37 s on 4 vCPUs (Intel Xeon).", "Together these used 9.4 vCPU-minutes."]}}